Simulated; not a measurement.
{"material": "amorphous Sn₄₃Zn₃₄Ga₂₃ oxide", "family": "amorphous oxide semiconductors", "design": {"base": "Sn", "second": "Zn", "second_percent": 34, "third": "Ga", "third_percent": 23, "fourth": null, "fourth_percent": 0}, "nominal_atomic_percent": {"Ga": 9.04, "O": 60.71, "Sn": 16.9, "Zn": 13.36}, "method": "One cell of this glass, which learned potentials quenched from the melt and DFT then relaxed. One cell's values scatter about the glass's. Springs kept the hot anions from pairing. So fast a quench leaves more disorder than a real glass has, and the composition may really crystallise or unmix. VASP then calculated the cells in r²SCAN+rVV10 at one k-point, without spin. A cell counts as relaxed if no force is over 0.15 eV/Å. A learned potential proposes how the ions follow a strain or a field, and directions in which it slides are pinned. That can leave one cell's modulus a fifth too high. The moduli are Voigt's averages, an upper bound. Neighbours are counted within 1.32 times the cation's usual distance to its three nearest anions, and their means are over the cations. The mean bond length averages each kind of bond's median. The formation energy is from the elements' crystals and molecules, whose runs had their own cutoff and k-meshes, with no correction. The electrons' responses are plain r²SCAN's. ε∞ is from our DFT code, by perturbation theory on a 3×3×3 mesh, with the cells as VASP had relaxed them. The ions' part of κ is VASP's, with Born charges from a finite field at one k-point. The spectrum is VASP's, of independent electrons on a 3×3×3 mesh, with the empty bands raised by HSE06's shift. Tauc's line is fitted where α is 30,000 to 200,000 per cm, and no gap is given where it ends well below the cells' lowest transitions. The index is at 633 nm, from our DFT code's ε∞, with that spectrum's dispersion.", "check_against_measurements": {"summary": "Against measurements on dense films and bulk glasses of oxides and oxynitrides, this method's mean error, and its root-mean-square error in a change, were: density 1% low and 5% (45 cases); Young's modulus 18% low and 21% (29 cases); index 1% high and 3% (34 cases); dielectric constant κ 3% low and 37% (76 cases); Tauc gap 13% low and 23% (31 cases, and 1 with no value). Over amorphous materials of all sorts, they were 1% high and 2% for 50 bond lengths, and 1% high and 13% for 53 coordination numbers. No formation energy or thermal conductivity was compared. Those cases had ε∞ from VASP's finite field at one k-point, so the index and κ with our DFT code's ε∞ haven't been compared with measurements.", "properties": {"density": {"bar": "met", "least_change_taken_as_resolved": "12%"}, "Young's modulus": {"bar": "missed, with an error in a change of 21% (23% among films), against a bar of 11% and 64% for predicting no change", "least_change_taken_as_resolved": "26%"}, "refractive index": {"bar": "missed, with an error in a change of 4.1% among films, against a bar of 3.5% and 19% for predicting no change", "least_change_taken_as_resolved": "7%"}, "dielectric constant κ": {"bar": "missed, with an error in a change of 37% (45% among films), against a bar of 15% and 90% for predicting no change", "least_change_taken_as_resolved": "57%"}, "mean bond length": {"bar": "missed, with an error in a change of 2.7% among films, against a bar of 2% and 22% for predicting no change", "least_change_taken_as_resolved": "4%"}, "mean coordination number": {"bar": "missed, with an error in a change of 13% (15% among films), against a bar of 10% and 69% for predicting no change", "least_change_taken_as_resolved": "17%"}}}, "atoms_in_the_cell": {"Ga": 8, "O": 60, "Sn": 17, "Zn": 14}, "density_g_per_cm3": 5.911, "youngs_modulus_gpa": 103.635, "mean_coordination": 5.051, "mean_bond_length_angstrom": 2.005, "formation_energy_ev_per_atom": -1.736, "static_dielectric_constant": 13.07, "refractive_index": 2.063, "bulk_modulus_gpa": 90.959, "shear_modulus_gpa": 39.552, "electronic_dielectric_constant": 4.058, "hse06_gap_between_levels_at_gamma_ev": 2.478, "failures": [], "structure_from_the_learned_potential": {"cubic_cell_side_angstrom": 10.804, "positions_angstrom": {"Ga": [[2.383, 6.651, 3.753], [4.614, 9.671, 7.836], [3.818, 3.777, 2.831], [5.223, 3.227, 7.755], [8.191, 6.37, 1.385], [5.424, 6.507, 7.132], [6.065, 0.369, 3.25], [4.423, 8.768, 2.033]], "O": [[3.799, 8.454, 3.853], [9.977, 0.771, 1.207], [6.223, 1.343, 10.504], [0.358, 9.205, 6.795], [9.147, 1.84, 9.789], [5.461, 5.211, 0.587], [8.233, 4.161, 5.481], [2.461, 10.68, 5.69], [9.615, 4.335, 8.388], [5.59, 10.17, 1.739], [7.939, 9.885, 7.232], [6.534, 1.81, 4.422], [0.114, 3.414, 0.06], [2.836, 9.894, 1.845], [1.892, 3.588, 2.325], [3.267, 3.059, 4.558], [4.513, 2.557, 1.591], [4.443, 3.155, 9.382], [3.592, 5.671, 2.841], [6.529, 6.722, 5.543], [8.124, 9.825, 10.621], [3.999, 7.746, 0.587], [5.259, 0.23, 6.668], [9.102, 1.027, 5.587], [7.147, 4.075, 9.444], [2.299, 1.388, 0.005], [2.143, 4.394, 8.103], [0.84, 3.343, 5.777], [4.16, 0.535, 3.689], [3.211, 10.688, 8.402], [5.65, 4.183, 3.378], [4.122, 6.414, 8.677], [0.957, 0.835, 3.496], [0.424, 8.53, 1.368], [0.179, 10.28, 9.794], [0.997, 1.611, 8.463], [3.613, 2.467, 7.033], [1.708, 6.072, 10.756], [5.611, 9.063, 9.255], [9.444, 2.713, 3.45], [4.701, 8.237, 6.616], [2.061, 8.308, 9.207], [9.543, 5.511, 0.454], [2.322, 6.089, 5.511], [7.682, 3.107, 1.211], [7.8, 0.455, 2.417], [5.986, 7.739, 2.808], [0.541, 6.426, 7.655], [6.775, 2.37, 7.257], [7.069, 7.375, 0.257], [8.73, 7.969, 2.086], [1.363, 8.263, 4.144], [9.784, 7.151, 4.921], [7.979, 5.41, 2.951], [9.81, 9.711, 4.018], [0.702, 6.129, 2.824], [6.73, 6.808, 8.444], [6.665, 9.982, 4.629], [9.319, 7.927, 9.228], [4.83, 4.753, 6.715]], "Sn": [[2.288, 10.062, 3.8], [9.719, 0.703, 3.216], [2.801, 4.276, 6.195], [3.882, 1.228, 5.529], [0.356, 1.375, 10.447], [2.119, 6.308, 8.829], [1.365, 9.995, 8.251], [7.56, 8.743, 8.905], [0.819, 4.891, 1.248], [5.759, 3.252, 0.093], [5.626, 8.297, 4.765], [5.359, 6.86, 10.178], [8.935, 3.788, 10.334], [10.403, 7.941, 3.138], [7.167, 0.692, 6.139], [7.493, 3.462, 3.431], [7.99, 0.944, 0.419]], "Zn": [[1.309, 2.688, 3.919], [2.058, 8.26, 0.406], [9.771, 2.954, 5.425], [3.585, 0.87, 1.293], [5.544, 5.892, 2.495], [8.244, 6.063, 4.867], [9.97, 8.954, 0.012], [7.191, 9.028, 1.501], [0.597, 7.371, 6.016], [0.473, 3.356, 7.829], [9.732, 6.259, 8.612], [7.944, 3.881, 7.458], [2.987, 1.85, 9.037], [9.602, 9.87, 5.993]]}}, "structure_relaxed_by_dft": {"cubic_cell_side_angstrom": 10.773, "positions_angstrom": {"Ga": [[2.383, 6.648, 3.752], [4.588, 9.638, 7.83], [3.818, 3.761, 2.824], [5.219, 3.222, 7.751], [8.159, 6.356, 1.354], [5.409, 6.478, 7.104], [6.025, 0.393, 3.224], [4.394, 8.732, 2.023]], "O": [[3.772, 8.413, 3.85], [9.954, 0.763, 1.215], [6.207, 1.337, 10.435], [0.338, 9.183, 6.779], [9.132, 1.821, 9.748], [5.474, 5.198, 0.604], [8.207, 4.155, 5.457], [2.429, 10.634, 5.703], [9.588, 4.305, 8.355], [5.521, 10.178, 1.701], [7.899, 9.843, 7.2], [6.517, 1.815, 4.406], [0.117, 3.392, 0.068], [2.801, 9.847, 1.838], [1.901, 3.582, 2.304], [3.264, 3.038, 4.552], [4.55, 2.517, 1.616], [4.421, 3.185, 9.38], [3.583, 5.663, 2.823], [6.505, 6.707, 5.512], [8.099, 9.802, 10.583], [3.982, 7.712, 0.571], [5.239, 0.214, 6.641], [9.076, 1.022, 5.551], [7.118, 4.069, 9.404], [2.312, 1.406, 0.04], [2.144, 4.377, 8.089], [0.843, 3.347, 5.76], [4.125, 0.516, 3.701], [3.208, 10.684, 8.398], [5.636, 4.186, 3.394], [4.12, 6.367, 8.644], [0.943, 0.831, 3.503], [0.436, 8.493, 1.373], [0.221, 10.229, 9.797], [0.996, 1.585, 8.438], [3.601, 2.456, 7.039], [1.705, 6.054, 10.717], [5.59, 9.019, 9.241], [9.426, 2.715, 3.433], [4.67, 8.21, 6.597], [2.093, 8.298, 9.135], [9.52, 5.497, 0.427], [2.343, 6.082, 5.516], [7.672, 3.088, 1.197], [7.761, 0.435, 2.396], [5.98, 7.749, 2.797], [0.524, 6.394, 7.639], [6.765, 2.349, 7.239], [7.043, 7.378, 0.241], [8.712, 7.957, 2.051], [1.343, 8.244, 4.146], [9.749, 7.146, 4.923], [7.97, 5.403, 2.933], [9.758, 9.675, 3.995], [0.682, 6.094, 2.833], [6.732, 6.778, 8.406], [6.643, 9.964, 4.603], [9.302, 7.911, 9.201], [4.83, 4.726, 6.67]], "Sn": [[2.261, 10.035, 3.796], [9.675, 0.704, 3.218], [2.797, 4.262, 6.179], [3.847, 1.214, 5.539], [0.371, 1.357, 10.439], [2.115, 6.296, 8.792], [1.361, 10.003, 8.205], [7.539, 8.711, 8.884], [0.816, 4.883, 1.239], [5.75, 3.239, 0.102], [5.602, 8.288, 4.758], [5.343, 6.83, 10.144], [8.913, 3.767, 10.29], [10.363, 7.908, 3.128], [7.142, 0.687, 6.112], [7.476, 3.468, 3.444], [7.969, 0.943, 0.406]], "Zn": [[1.305, 2.686, 3.893], [2.055, 8.273, 0.375], [9.755, 2.953, 5.41], [3.63, 0.821, 1.275], [5.535, 5.895, 2.507], [8.22, 6.06, 4.85], [9.939, 8.918, 0.029], [7.161, 9.027, 1.514], [0.599, 7.355, 6.012], [0.478, 3.341, 7.82], [9.687, 6.23, 8.602], [7.908, 3.885, 7.426], [2.99, 1.865, 9.034], [9.549, 9.811, 5.962]]}}, "run_times": ["r²SCAN response to a field in our DFT code, 4 runs (99 to 102 atoms): 26 to 32 s each on one H100."]}